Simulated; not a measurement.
{"formula": "ZrPd2Zn", "space_group": "Pmmn", "property": "optical response and colour of a metal", "method": {"name": "r²SCAN", "program": "dft", "known_error": "In our tests on 21 metals, its reflectance near 633 nm missed the measured one by 4 percentage points in the median, but by 19 to 28 in copper, TiN and AuAl₂, and in an earlier test by 38 in VN."}, "notes": ["The spectrum is that of independent particles, without local fields or spin–orbit coupling. The free electrons' damping isn't calculated, but taken as 0.1 eV. The transitions between bands are smeared by 0.1 eV, and their lifetimes, which would smooth peaks and dips, are left out.", "A reflectance is a flat surface's at normal incidence, and the colour is that of its mirror reflection in daylight. They and ε are means over polarisations. The film is free-standing and has that mean ε, and the sunlight is AM1.5G. The sphere is far smaller than the wavelength, and a value for a range is a mean over photon energy.", "The lowest plasmon is taken as the first energy at which ε₁ rises through zero with an ε₂ under 2, or under 5 if that zero is sharp. The strongest peak of energy loss can lie far higher. Over 8 eV ε₁ often grazes zero, so the plasmon can be many eV wide, and another zero could have counted. Its energy hasn't been tested against measurement."], "caution": "The crystal's structure or ground state is in some doubt; see the notes after the results.", "structure": {"origin_choice": 2, "cell": {"a": 4.696, "b": 5.718, "c": 4.786}, "sites": [["Zr", "2a", 0.25, 0.25, 0.1674], ["Pd", "4e", 0.25, 0.5015, 0.6805], ["Zn", "2b", 0.25, 0.75, 0.2041]], "relaxed_in": "r²SCAN", "starting_structure": "a calculated one from the Open Quantum Materials Database"}, "values": {"unscreened_plasma_energy_of_free_electrons_eV": 4.19, "least_unscreened_plasma_energy_over_polarisations_eV": 4.0, "polarisation_of_plasmon_and_onset": "none, as they are those of the mean ε", "lowest_plasmon_eV": 13.11, "interband_onset_eV": null, "reflectance_percent": {"450 nm": 49, "550 nm": 51, "633 nm": 52, "650 nm": 52}, "permittivity_at_633_nm": {"ε1": 4.6, "ε2": 20}, "interband_ε2": {"0.5 eV": 39, "0.75 eV": 31, "1 eV": 28, "1.25 eV": 22, "1.5 eV": 18, "2 eV": 20, "3 eV": 15, "5 eV": 12}, "colour_CIELAB": {"L*": 77, "a*": 0, "b*": 2, "C*": 2}, "sunlight_absorbed_by_an_opaque_piece_percent": 45, "daylight_through_a_10_nm_film_percent": 23, "width_of_hyperbolic_range_eV": 0.0, "absorption_of_a_small_sphere_in_water_um2_per_um3": {"400 to 700 nm": 14, "700 to 1350 nm": 5.8}, "mean_interband_ε2_from_800_to_2500_nm": 27}, "ground_state": {"method": "r²SCAN", "program": "dft", "energy_above_hull_meV_per_atom": 0, "magnetic_order": "none"}, "notes_on_the_results": {"notes": ["The free electrons' plasma energy is 4.19 eV (4.0 along a, 4.3 along b and 4.3 along c). The mean ε₁ first rises through zero at 1.34 eV, but with an ε₂ of 21 that is too damped to count as a plasmon. The lowest zero that is sharp, or has little loss, is the plasmon at 13.11 eV.", "The mean ε₂ of the transitions between bands is already over 1 at 0.3 eV, the lowest energy that is looked at, so no onset is given. A clear window, in which it stays under 1 just above the plasmon, is looked for only where the plasmon lies under 5 eV.", "At 633 nm, by axis, ε is 4.8 + 18i along a, −2.7 + 17i along b and 12 + 26i along c. Depending on the polarisation, it reflects 48% along a, 55% along b and 53% along c, a contrast of 7 points.", "The absorption of a small sphere of it in water has no strong, clear peak between 0.5 and 5 eV, but rises to 46 μm² per μm³ by 5 eV. The sphere's plasmon needs ε₁ near −3.5 and a small ε₂.", "From 1.05 eV to 3.42 eV, ε₁ is negative for one polarisation and positive for another, and that is the widest of several such stretches. But to count as hyperbolic it has to be larger in size than ε₂ in both, and no such range is 0.05 eV wide. Within that stretch it comes nearest at 1.44 eV, where ε is 3.7 + 17i along a, −7.7 + 24i along b and 10 + 16i along c.", "The remaining notes are on the crystal's structure and ground state.", "Learned potentials relaxed some other structures of this formula and put them higher, and DFT didn't calculate them, so one may still be lower."]}, "run_times": {"this_property": ["r²SCAN single point with independent-particle optics (8 atoms, 490 k-points, 245-point k-mesh for the optics, 131 bands, k·p interpolation between the k-points): 99 s on 4 vCPUs (AMD EPYC)."]}}